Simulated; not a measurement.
{"formula": "La3Ru4Ge4", "space_group": "I-43m", "property": "plasma frequency and Fermi velocity", "method": {"name": "r²SCAN", "program": "The DFT code and BoltzTraP2 26.3.1", "known_error": "In our tests on 28 metals, its plasma frequencies missed the measured ones by 13% in the median and were mostly too high, most of all in the magnets Fe and FeSn, at 1.7 and 2.6 times the measured."}, "notes": ["BoltzTraP2 interpolated the bands from 104 irreducible k-points. The sums over the Fermi surface are at 300 K, without spin–orbit coupling. The plasma frequency is Drude's, unscreened. All electrons are taken to have one mean free path λ, which isn't calculated. Correlations that make electrons heavier are left out."], "values": {"plasma_frequency_eV": 2.98, "rms_fermi_velocity_1e5_m_per_s": 2.85, "resistivity_times_mean_free_path_1e-16_ohm_m2": 16.9}, "structure": {"cell": {"a": 7.665}, "sites": [["La", "6b", 0, 0.5, 0.5], ["Ru", "8c", 0.129, 0.129, 0.129], ["Ge", "8c", 0.3107, 0.3107, 0.3107]], "relaxed_in": "r²SCAN", "starting_structure": "a calculated one from the Alexandria database"}, "ground_state": {"method": "r²SCAN", "program": "dft", "energy_above_hull_meV_per_atom": 47, "magnetic_order": "none"}, "notes_on_the_results": {"notes": ["On their own k-mesh, these sums have 0.85 states per eV and atom at the Fermi level."]}, "run_times": {"this_property": ["r²SCAN single point with band energies, 2 runs (11 atoms, 6×6×6 k-mesh): 19 s (bands at 20 k-points) and 25 s (bands at 47 k-points) on 4 vCPUs (AMD EPYC).", "r²SCAN single point with band energies, 3 runs (11 atoms, 6×6×6 k-mesh): from 17 s (bands at 104 k-points) to 46 s (bands at 320 k-points) on 16 vCPUs (AMD EPYC), summing to 1.8 min.", "BoltzTraP2, band interpolation and Boltzmann transport, 3 runs (11 atoms, 6 bands): from 2 s (20 irreducible k-points) to 3 s (104 irreducible k-points) on 4 vCPUs (AMD EPYC), summing to 7 s.", "Together these used 31 vCPU-minutes."]}}